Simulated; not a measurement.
{"formula": "RhPt2Au", "space_group": "P4/mmm", "property": "electric field gradients and quadrupole couplings", "method": {"name": "r²SCAN", "program": "dft", "known_error": "These runs use the DFT code's usual PAW data, as the ground state did."}, "notes": ["The gradients are for atoms at rest. Vzz is the tensor's principal value of largest size. A coupling is the size of eQVzz/h, for the isotope's tabulated quadrupole moment Q (Stone, IAEA, INDC(NDS)-0833, 2021).", "Spin–orbit coupling is left out, which can move the gradients at and beside Pt and Au. In our tests it moved some heavy elements' by next to nothing, and Bi's in Bi₂Se₃ by over half.", "We haven't compared a gradient at Pt with measurement, so the known error doesn't cover it.", "The gradients are those of the magnetic state, whose order, uneven filling of the orbitals or slight distortion can give a site a gradient or an asymmetry that the structure's symmetry forbids. Where it makes a site's atoms differ, the largest is given. An NQR line leaves out the hyperfine field of that order, which would split it.", "The remaining notes are on the crystal's structure and ground state.", "The magnetic orders were compared without spin–orbit coupling, which is strong on Rh, and can change which is lowest.", "r²SCAN can give a metal moments that are too large, or that the real one lacks, and can choose the wrong order."], "caution": "Some of these results are doubtful; see the notes after them.", "structure": {"cell": {"a": 2.787, "c": 8.013}, "sites": [["Rh", "1a", 0, 0, 0], ["Pt", "2h", 0.5, 0.5, 0.2354], ["Au", "1b", 0, 0, 0.5]], "relaxed_in": "r²SCAN", "starting_structure": "a calculated one from the Alexandria database"}, "values": {"sites": {"Rh": {"Vzz_1e21_V_per_m2": -3.24, "asymmetry": 0.0}, "Pt": {"Vzz_1e21_V_per_m2": 0.73, "asymmetry": 0.0}, "Au": {"Vzz_1e21_V_per_m2": 1.78, "asymmetry": 0.0, "Vzz_axis": "along c", "isotope": "197Au", "quadrupole_coupling_size_MHz": 23.6, "highest_NQR_line_MHz": 11.8}}}, "ground_state": {"method": "r²SCAN", "program": "dft", "energy_above_hull_meV_per_atom": 35, "magnetic_order": "ferromagnetic"}, "notes_on_the_results": {"notes": ["By Löwdin's projections in the DFT code, Au's d orbitals hold 9.71 electrons, and dxy + dx²−y² − (dxz + dyz)/2 − dz² is +0.02, with z along the axis of Vzz. These counts move charge from anions to cations, so they compare only between sites with like neighbours, and to about 0.03 electron. A positive imbalance makes Vzz more positive, but uneven p orbitals, which aren't counted, often outweigh it.", "The gradient at Pt is what is left of large parts that cancel.", "The gradient at Au is less sure than the known error says. Those of linear gold(I) were 11 to 38% too small, and those of square-planar gold(III) up to 1.9 mm/s off, most of all where the measured one is near zero.", "At Rh and Pt, a coarser mesh of k-points may change the gradient by up to a quarter, or by 0.04 × 10²¹ V/m² where it is small."]}, "run_times": {"this_property": ["r²SCAN single point with electric field gradients (4 atoms, 15,680 k-points, spin-polarised): 90 s on 16 vCPUs (Intel Xeon).", "r²SCAN single point with electric field gradients on a coarser k-mesh as a check (4 atoms, 6,174 k-points, spin-polarised): 3.2 min on 4 vCPUs (Intel Xeon).", "r²SCAN single point (4 atoms, 4,624 k-points, spin-polarised): 73 s on 16 vCPUs (Intel Xeon).", "Together these used 56 vCPU-minutes."]}}